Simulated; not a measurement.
{"reaction": "SiH2(NEt2)2 + HF → SiHF(NEt2)2 + H2", "what": "Exchange of H in bis(diethylamino)silane (BDEAS) with HF, in the gas", "ligands": {"NEt2": "diethylamido"}, "about": "Each species is calculated as one uncharged molecule in vacuum, in its lowest form found, whatever its form in a real solid, liquid or vapour. Molecules are chosen to fill series, and some have never been made.", "series": ["Exchange of H in SiH2Z2 with HF, in the gas", "Exchange of H in SiH2(NEt2)2 with a co-reactant, in the gas"], "method": {"program": "The DFT code, in Gaussian basis sets, with all electrons and scalar relativity (X2C).", "structures": "Shapes, conformers and spins were searched with the learned potential OrbMol-v2. The lowest few of each spin were then relaxed in PBE0-D3(BJ), which also gave the harmonic vibrations. That used x2c-TZVPPall on C and H, and the energies' basis on other atoms.", "energies": "Single points on those structures, each with a search for lower electronic states, in x2c-TZVPPall (quadruple zeta from K on) with added diffuse functions, and with no counterpoise correction. Open shells are unrestricted, and so is a singlet where that lowers it. Each species has the spin that is lowest in ωB97M-V, which is the main method. ωB97M(2) is a double hybrid.", "CCSD(T)": "On restricted Hartree–Fock orbitals, in x2c-TZVPPall, plus MP2's change on going to x2c-QZVPPall with added diffuse functions. Hf to Hg instead have cc-pwCVTZ-PP and cc-pwCVQZ-PP, with core potentials. The valence is correlated, with any shells just under it, and the rest is frozen. It isn't extrapolated to a complete basis.", "thermal_terms": "An ideal gas at 1 bar, of rigid rotors with PBE0-D3(BJ)'s unscaled harmonic vibrations. The entropy of modes under about 100 cm⁻¹ is damped by Grimme's formula. Only one conformer counts, so entropies and free energies of floppy molecules are rough. All the methods share these terms, and the spin–orbit shift.", "charges_and_bond_orders": "Intrinsic charges and spin populations come from the DFT code's own form of intrinsic atomic orbitals, and bond orders are Wiberg–Mayer indices in similar orbitals.", "spin_orbit_coupling": "Only degenerate radicals' first-order lowering is counted, from their PBE0 orbitals, or for a free atom from the DFT code's built-in PBE atom."}, "check_against_measurements": "On 30 measured exchange enthalpies (nearly all the mean, per ligand, of replacing all of a centre's halides, methyls or hydrides with HF or water), ωB97M-V is off by a mean of 5 kJ/mol (11%), and passes the marks that were set beforehand. Its changes between like molecules are 19% off, and 58 of the 58 clear ones have the right sign. The other methods' mean errors are PBE0-D3(BJ) 15% on 32, r²SCAN-D4 10% on 32, ωB97M(2) 9.7%, CCSD(T) 7.6%. Cases that the two ωB97M functionals were probably fitted to don't count for those.", "check_of_the_search": "Of 139 random reactions that were searched again, with 2.5 times the effort and other random starts, 0 of 263 species and 2 of 32 saddles came out over 4 kJ/mol lower. The largest fall in a barrier was 41 kJ/mol (13%). The reaction enthalpies moved by a mean of 0.1 kJ/mol (0.04%). That leaves out 1 whose repeat hadn't ended.", "products_less_reactants": {"enthalpy_at_298_K_kJ_per_mol": {"ωB97M-V": -150.4, "PBE0-D3(BJ)": -139.4, "r²SCAN-D4": -156.4, "ωB97M(2)": -148.7, "CCSD(T)": -150.7}, "agreement": "The 5 values agree on its sign. They span 17 kJ/mol, or 11% of ωB97M-V's.", "its_parts_kJ_per_mol": {"ωB97M-V electronic energy": -142.3, "spin–orbit shift": 0.0, "PBE0-D3(BJ) zero-point energy": -9.8, "heating to 298 K": 1.6}, "PBE0-D3(BJ)_entropy_at_298_K_J_per_mol_K": -31, "ωB97M-V_Gibbs_energy_at_1_bar_kJ_per_mol": {"298 K": -141, "500 K": -135, "700 K": -130}, "D3(BJ)_dispersion's_part_of_PBE0's_value_kJ_per_mol": -0.7}, "barrier": {"path": "One step, in the reactant's spin, in which one molecule of the co-reactant binds to the centre, and passes a hydrogen to the leaving ligand's donor atom. No other mechanism was searched, and one may be faster. Any complex of the two reactants isn't calculated here. Where a Lewis acid meets a base such as NH3 or H2O, the barrier from their complex can be higher by 100 kJ/mol or more.", "search": "It's the lowest found in 48 tries with the learned potential OrbMol-v2, refined in PBE0-D3(BJ). Only the potential's own saddle, which lies close by, was followed downhill to both sides.", "check_against_measurements": "This kind of step is unchecked, as the check had no such case. A check on 9 measured activation energies (of β-hydride elimination from alkyls of B, Al and Ga, and of the decay of SiH4, Si2H6 and GeH4) missed its marks, as only 5 gave a saddle in PBE0. With ωB97M-V added for such saddles, 9 of the same cases give one, and ωB97M-V is off by a mean of 10 kJ/mol (6.3%), and most on Si2H6, whose saddle lies under its products. Its changes between like molecules are 83% off, and too few are clear for a verdict.", "from_the_separate_reactants_to_the_saddle_without_tunnelling": {"enthalpy_at_298_K_kJ_per_mol": {"ωB97M-V": 95.2, "PBE0-D3(BJ)": 89.8, "r²SCAN-D4": 80.8, "ωB97M(2)": 100.6, "CCSD(T)": 106.0}, "agreement": "The 5 values agree on its sign. They span 25 kJ/mol, or 27% of ωB97M-V's.", "its_parts_kJ_per_mol": {"ωB97M-V electronic energy": 98.6, "spin–orbit shift": 0.0, "PBE0-D3(BJ) zero-point energy": 2.4, "heating to 298 K": -5.8}, "PBE0-D3(BJ)_entropy_at_298_K_J_per_mol_K": -158, "ωB97M-V_Gibbs_energy_at_1_bar_kJ_per_mol": {"298 K": 142, "500 K": 175, "700 K": 209}, "D3(BJ)_dispersion's_part_of_PBE0's_value_kJ_per_mol": -4.4}, "saddle_in_PBE0-D3(BJ)": {"imaginary_wavenumber_cm⁻¹": 821, "breaking": [{"bond": "F–H", "length_Å": 1.114, "order": 0.39}, {"bond": "Si–H", "length_Å": 1.687, "order": 0.41}], "forming": [{"bond": "H–H", "length_Å": 1.048, "order": 0.33}, {"bond": "Si–F", "length_Å": 2.02, "order": 0.25}], "moving_hydrogen's_intrinsic_charge_e": 0.35, "centre's_intrinsic_charge_e": 1.2, "atoms_Å": "Si 0.000 0.000 0.000; H 0.241 -0.388 -1.409; H 0.136 1.028 1.331; C -3.187 -1.506 -0.961; C -2.495 -0.164 -1.141; N -1.693 0.241 0.001; C -2.446 0.782 1.116; C -2.872 2.227 0.913; H -2.451 -2.302 -0.832; H -3.839 -1.510 -0.086; H -3.800 -1.745 -1.833; H -1.848 -0.209 -2.019; H -3.240 0.610 -1.353; H -3.327 0.157 1.302; H -1.841 0.712 2.022; H -3.483 2.343 0.016; H -1.998 2.871 0.807; H -3.460 2.581 1.763; C 0.645 -3.592 0.223; C 1.472 -2.320 0.123; N 0.900 -1.189 0.835; C 1.105 -1.203 2.271; C 2.495 -0.753 2.689; H -0.339 -3.444 -0.227; H 0.496 -3.896 1.260; H 1.139 -4.415 -0.297; H 2.485 -2.507 0.496; H 1.584 -2.045 -0.928; H 0.362 -0.555 2.742; H 0.906 -2.208 2.660; H 3.270 -1.377 2.242; H 2.673 0.277 2.374; H 2.610 -0.807 3.774; F 1.056 1.672 -0.412; H 0.674 1.592 0.631"}}, "rates": {"method": "Transition-state theory for this one path, with no tunnelling or recrossing, for a free precursor molecule in 100 Pa of the co-reactant. It's capped where the step or its reverse would outrun the collisions of hard spheres 5 Å across. Where the two bind by over about 90 kJ/mol, most of the precursor can be held as their complex, and reacts more slowly than this. It's the forward rate alone, in the high-pressure limit, so a small molecule at a reactor's pressure can be far slower, and a surface far faster. The rates aren't checked against measurements, and an error of 10 kJ/mol changes one 8-fold at 300 °C. The methods share their entropies, whose error can be tenfold too, and isn't in the spread.", "200 °C": {"log10_of_the_rate_per_s": {"ωB97M-V": -8.9, "PBE0-D3(BJ)": -8.3, "r²SCAN-D4": -7.3, "ωB97M(2)": -9.5, "CCSD(T)": -10.1}, "spread_across_methods_in_powers_of_ten": 2.8, "in_ωB97M-V": {"set_by": "the saddle", "ΔH_kJ_per_mol": 94, "log10_of_the_prefactor_of_exp(−ΔH/RT)_per_s": 1.5}}, "300 °C": {"log10_of_the_rate_per_s": {"ωB97M-V": -7.0, "PBE0-D3(BJ)": -6.5, "r²SCAN-D4": -5.7, "ωB97M(2)": -7.5, "CCSD(T)": -8.0}, "spread_across_methods_in_powers_of_ten": 2.3, "in_ωB97M-V": {"set_by": "the saddle", "ΔH_kJ_per_mol": 93, "log10_of_the_prefactor_of_exp(−ΔH/RT)_per_s": 1.5}}, "400 °C": {"log10_of_the_rate_per_s": {"ωB97M-V": -5.7, "PBE0-D3(BJ)": -5.3, "r²SCAN-D4": -4.6, "ωB97M(2)": -6.1, "CCSD(T)": -6.6}, "spread_across_methods_in_powers_of_ten": 2.0, "in_ωB97M-V": {"set_by": "the saddle", "ΔH_kJ_per_mol": 93, "log10_of_the_prefactor_of_exp(−ΔH/RT)_per_s": 1.5}}}, "species": [{"species": "SiH2(NEt2)2", "name": "bis(diethylamino)silane (BDEAS)", "formula": "C8H22N2Si", "spin": "singlet", "starts_relaxed": {"by the learned potential": 52, "by DFT, until clearly higher": 2}, "in_PBE0-D3(BJ)": {"bonds_to_the_centre": [{"ligand": "H", "count": 2, "distances_Å": {"Si–H": 1.49}, "bond_order": 0.89, "relaxed_force_constant_N_per_m": 271, "ligand's_intrinsic_charge_e": -0.17}, {"ligand": "NEt2", "count": 2, "distances_Å": {"Si–N": 1.713}, "bond_order": 0.87, "relaxed_force_constant_N_per_m": 434, "ligand's_intrinsic_charge_e": -0.34}], "angles_degrees": {"H–Si–H": [111], "H–Si–N": [103, 113], "N–Si–N": [114]}, "centre's_charge_e": {"intrinsic": 1.03, "Bader": 2.95}, "dipole_moment_D": 1.05, "highest_filled_level_eV": -6.03, "orbital_gap_eV": 5.82, "zero_point_energy_kJ_per_mol": 778.3, "entropy_at_298_K_J_per_mol_K": 522, "strongest_harmonic_infrared_bands_[cm⁻¹,km/mol]": [[910, 231], [1062, 138], [1230, 157], [2179, 277], [3122, 179]], "atoms_Å": "Si 0.000 0.000 0.000; H 0.528 0.168 -1.383; H 0.442 1.119 0.882; C -3.096 -1.973 0.169; C -2.506 -0.857 -0.678; N -1.709 0.091 0.076; C -2.436 1.086 0.834; C -3.022 2.205 -0.013; H -2.301 -2.560 0.630; H -3.730 -1.576 0.965; H -3.709 -2.641 -0.441; H -1.877 -1.298 -1.458; H -3.308 -0.331 -1.210; H -3.237 0.604 1.408; H -1.754 1.517 1.572; H -3.709 1.821 -0.769; H -2.229 2.751 -0.527; H -3.578 2.910 0.610; C 0.701 -3.621 -0.845; C 1.429 -2.373 -0.369; N 0.629 -1.520 0.482; C 0.399 -1.985 1.835; C 1.604 -1.835 2.751; H -0.181 -3.351 -1.429; H 0.372 -4.241 -0.009; H 1.353 -4.233 -1.472; H 2.353 -2.665 0.146; H 1.744 -1.790 -1.237; H -0.444 -1.424 2.251; H 0.073 -3.033 1.825; H 2.460 -2.403 2.383; H 1.902 -0.787 2.821; H 1.374 -2.196 3.756"}}, {"species": "HF", "name": "hydrogen fluoride", "formula": "HF", "smiles": "F", "spin": "singlet"}, {"species": "SiHF(NEt2)2", "name": "bis(diethylamino)fluorosilane", "formula": "C8H21FN2Si", "spin": "singlet", "starts_relaxed": {"by the learned potential": 56, "by DFT, until clearly higher": 2}, "in_PBE0-D3(BJ)": {"bonds_to_the_centre": [{"ligand": "H", "count": 1, "distances_Å": {"Si–H": 1.482}, "bond_order": 0.85, "relaxed_force_constant_N_per_m": 283, "ligand's_intrinsic_charge_e": -0.2}, {"ligand": "F", "count": 1, "distances_Å": {"Si–F": 1.61}, "bond_order": 0.62, "relaxed_force_constant_N_per_m": 472, "ligand's_intrinsic_charge_e": -0.57}, {"ligand": "NEt2", "count": 2, "distances_Å": {"Si–N": 1.7}, "bond_order": 0.9, "relaxed_force_constant_N_per_m": 460, "ligand's_intrinsic_charge_e": -0.33}], "angles_degrees": {"F–Si–H": [105], "F–Si–N": [104, 115], "H–Si–N": [106, 117], "N–Si–N": [111]}, "centre's_charge_e": {"intrinsic": 1.44, "Bader": 3.1}, "dipole_moment_D": 1.97, "highest_filled_level_eV": -6.42, "orbital_gap_eV": 6.19, "zero_point_energy_kJ_per_mol": 767.0, "entropy_at_298_K_J_per_mol_K": 534, "strongest_harmonic_infrared_bands_[cm⁻¹,km/mol]": [[852, 151], [1065, 192], [1234, 130], [2223, 133], [3125, 210]], "atoms_Å": "Si 0.000 0.000 0.000; H 1.445 0.116 0.309; F -0.196 0.846 -1.355; C -1.938 -3.380 0.612; C -1.657 -2.177 -0.273; N -0.302 -1.666 -0.156; C 0.771 -2.583 -0.496; C 0.769 -3.044 -1.944; H -2.991 -3.658 0.540; H -1.714 -3.159 1.657; H -1.350 -4.251 0.318; H -2.337 -1.366 -0.002; H -1.888 -2.434 -1.314; H 1.717 -2.081 -0.279; H 0.736 -3.456 0.167; H -0.132 -3.609 -2.190; H 1.626 -3.693 -2.137; H 0.826 -2.189 -2.622; C -3.215 1.814 0.445; C -1.759 1.977 0.852; N -1.091 0.711 1.096; C -1.325 0.117 2.399; C -0.540 0.771 3.525; H -3.782 1.262 1.198; H -3.694 2.788 0.318; H -3.287 1.272 -0.499; H -1.693 2.604 1.748; H -1.227 2.515 0.066; H -2.397 0.151 2.628; H -1.062 -0.942 2.346; H -0.774 1.833 3.615; H 0.533 0.678 3.349; H -0.773 0.299 4.482"}}, {"species": "H2", "name": "hydrogen", "formula": "H2", "smiles": "[H][H]", "spin": "singlet"}], "run_times": ["search over shapes, conformers and spins, with the learned potential OrbMol-v2, 4 runs (2 to 33 atoms): 10 to 227 s each on 4 vCPUs (AMD EPYC).", "PBE0-D3(BJ) relaxations and vibrations, in the DFT code, 2 runs (33 atoms): 89 to 90 s each on 16 vCPUs (AMD EPYC).", "single points in four functionals, with PBE0's charges and bond orders, in the DFT code, 3 runs (33 to 35 atoms): 88 to 92 s each on 16 vCPUs (AMD EPYC).", "PBE0-D3(BJ) relaxations and vibrations, in the DFT code, 2 runs (2 atoms): 3 to 4 s each on 4 vCPUs (AMD EPYC).", "single points in four functionals, with PBE0's charges and bond orders, in the DFT code, 2 runs (2 atoms): 9 to 10 s each on 4 vCPUs (AMD EPYC).", "CCSD(T) in a triple-zeta basis, and MP2 in a quadruple-zeta one, in the DFT code, 2 runs (33 atoms): 51 to 56 s each on one H200.", "CCSD(T) in a triple-zeta basis, and MP2 in a quadruple-zeta one, in the DFT code, 2 runs (2 atoms): 3 s each on 4 vCPUs (AMD EPYC).", "search for the saddle point, with the learned potential OrbMol-v2 (35 atoms): 1,032 s on 4 vCPUs (AMD EPYC).", "PBE0-D3(BJ) saddle search and vibrations, in the DFT code (35 atoms): 117 s on 16 vCPUs (AMD EPYC).", "CCSD(T) in a triple-zeta basis, and MP2 in a quadruple-zeta one, in the DFT code (35 atoms): 79 s on one H100."]}